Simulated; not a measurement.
{"formula": "HfTiCl6", "space_group": "P-31c", "property": "magnetic ground state among collinear orders", "method": {"name": "r²SCAN+U+rVV10 (U = 1.4 eV on Ti)", "program": "dft", "known_error": "On oxides and halides with a U in our tests, it told rightly whether a magnet has a net moment or is an antiferromagnet in 158 of 184, missed measured ordered moments by 0.3 μB on average, and gave an order to 10 of 11 that really have none. Its competing phases and elements may have used any of our builds. Put on one zero, their energies agreed within 0.13 meV per atom in nine of ten, but about one magnetic run in fifty ended in another state."}, "notes": ["The moments are spins alone, and a site's is that within a sphere whose radius is about 0.4 of its atom's shortest bond.", "The values with spin–orbit coupling rest on a further run, with no atom moved and the spins started along c. All the others leave it out.", "In our tests on five chlorides and bromides, the gap in r²SCAN with a U was up to 1.5 eV too narrow."], "caution": "Some of these results are doubtful; see the notes after them.", "values": {"magnetic_order": "antiferromagnetic", "kind_of_order_is_decided_in_this_method": true, "net_moment_μB_per_formula_unit": 0.0, "site_moments_μB": {"Ti": [1.52, -1.52]}, "with_spin_orbit": {"sizes_of_spin_moments_μB": {"Ti": 1.52}}, "without_it_on_the_same_k_points": {"sizes_of_spin_moments_μB": {"Ti": 1.52}}, "list_of_orders": [{"order": "the ground state's order (spins opposed in all of the Ti–Ti pairs at 5.83 Å and 2/3 at 6.29 Å)", "energy_meV_per_magnetic_atom": -2.1}, {"order": "spins opposed in half of the Ti–Ti pairs at 5.83 Å and 2/3 at 6.29 Å", "energy_meV_per_magnetic_atom": -2.0}, {"order": "spins opposed in none of the Ti–Ti pairs at 5.83 Å and 2/3 at 6.29 Å", "energy_meV_per_magnetic_atom": -2.0}, {"order": "spins opposed in all of the Ti–Ti pairs at 5.83 Å and none at 6.29 Å", "energy_meV_per_magnetic_atom": 0.0}, {"order": "parallel spins", "energy_meV_per_magnetic_atom": 0}]}, "structure": {"cell": {"a": 6.293, "c": 11.664}, "sites": [["Hf", "2c", "1/3", "2/3", 0.25], ["Ti", "2a", 0, 0, 0.25], ["Cl", "12i", 0.0151, 0.3444, 0.1292]], "relaxed_in": "r²SCAN+U+rVV10 (U = 1.4 eV on Ti)", "starting_structure": "a calculated one from the Open Quantum Materials Database"}, "ground_state": {"method": "r²SCAN+U+rVV10", "program": "dft", "energy_above_hull_meV_per_atom": 0}, "notes_on_the_results": {"notes": ["By their coarse meshes of k-points, the list's energies can be several meV off.", "Spins are opposed in all of the Ti–Ti pairs at 5.83 Å and in 2/3 at 6.29 Å. The spins form alternating (102) layers, 4.0 Å apart.", "This is the lowest state found from seven collinear starts. The list's distances and energies, per Ti, are from rougher runs with fewer k-points, on the structure relaxed from parallel spins. With the full k-points, and relaxed only where that promised a gain, this state lies 2.1 meV per Ti below parallel spins. Relaxing this order promised next to no gain, so its structure is the one to which the parallel start relaxed. The list leaves out further states, from 0.0 up.", "The electrons with a U may settle in several states, and this is the lowest that a search found in this cell."]}}